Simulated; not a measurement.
{"formula": "Fr2ZrTe3O12", "space_group": "R-3m", "property": "electric field gradients and quadrupole couplings", "method": {"name": "r²SCAN", "program": "dft", "known_error": "In our tests on 74 crystals, 83 quadrupole couplings of various elements lay typically 10% from the measured ones, and within 25% four times in five, though small ones can be far off."}, "notes": ["The gradients are for atoms at rest. Vzz is the tensor's principal value of largest size. A coupling is the size of eQVzz/h, for the isotope's tabulated quadrupole moment Q (Stone, IAEA, INDC(NDS)-0833, 2021). A site's number counts its element's sites in the structure's order.", "Spin–orbit coupling is left out, which can move the gradients at and beside Te. In our tests it moved some heavy elements' by next to nothing, and Bi's in Bi₂Se₃ by over half.", "We haven't compared a gradient at Fr with measurement, so the known error doesn't cover it.", "The remaining notes are on the crystal's structure and ground state.", "Nearly all the compounds of Fr from which the hull is built are copies of like elements' compounds, so a missing competing phase is likelier than usual.", "The gap in r²SCAN is typically 20 to 30% too narrow, by our tests."], "structure": {"cell": {"a": 7.274, "c": 18.352}, "sites": [["Fr", "6c", 0, 0, 0.3739], ["Zr", "3a", 0, 0, 0], ["Te", "9d", 0.5, 0, 0.5], ["O", "18h", 0.13, 0.87, 0.1878], ["O", "18h", 0.1327, 0.8673, 0.9327]], "relaxed_in": "r²SCAN", "starting_structure": "a guess, made by putting other elements into another crystal's structure, with its cell estimated from like compounds, by learned potentials and a fit to DFT's volumes"}, "values": {"sites": {"Fr": {"Vzz_1e21_V_per_m2": -3.83, "asymmetry": 0.0}, "Zr": {"Vzz_1e21_V_per_m2": -7.16, "asymmetry": 0.0, "isotope": "91Zr", "quadrupole_coupling_size_MHz": 30.5, "highest_NQR_line_MHz": 9.14}, "Te": {"Vzz_1e21_V_per_m2": -18.4, "asymmetry": 0.31}, "O1": {"Vzz_1e21_V_per_m2": 14.6, "asymmetry": 0.51, "Vzz_axis": "at right angles to c", "isotope": "17O", "quadrupole_coupling_size_MHz": 9.06, "highest_NQR_line_MHz": 2.6}, "O2": {"Vzz_1e21_V_per_m2": 13.1, "asymmetry": 0.02, "Vzz_axis": "towards a neighbouring Te", "isotope": "17O", "quadrupole_coupling_size_MHz": 8.1, "highest_NQR_line_MHz": 2.43}}}, "ground_state": {"method": "r²SCAN", "program": "dft", "energy_above_hull_meV_per_atom": 0, "magnetic_order": "none"}, "notes_on_the_results": {"notes": ["By Löwdin's projections, O1's p orbital along the axis of Vzz holds 1.45 electrons, and the two across it 1.83 each on average; O2's p orbital along the axis of Vzz holds 1.46 electrons, and the two across it 1.81 each on average. These counts move charge from anions to cations, so they compare only between sites with like neighbours, and to about 0.03 electron. In our tests such counts followed large changes of a gradient, but not always those of about 10%."]}, "run_times": {"this_property": ["r²SCAN single point with electric field gradients (18 atoms, 5×5×5 k-mesh): 16 s on 4 vCPUs (Intel Xeon).", "r²SCAN single point (18 atoms, 5×5×5 k-mesh): 23 s on 4 vCPUs (Intel Xeon).", "Together these used 2.6 vCPU-minutes."]}}